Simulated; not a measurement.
{"film": "amorphous In–Ga–Zn oxide (In:Ga:Zn = 5:1:3)", "defect": "two H in an oxygen vacancy", "method": "Plane-wave PAW DFT in VASP 6.6.1, with the potentials In_d, Ga_d_GW, Zn, O and H, at 450 eV, in a periodic amorphous cell of about 72 metal atoms, made self-consistent at the one k-point (¼, ¼, ¼). Each run begins with a rough one in PBEsol, which in a charged cell gives a BRMIX warning, as it starts from neutral atoms. Every run is a single point at a structure that r²SCAN relaxed in our DFT code, in a cell that a learned potential had quenched. A defect's structure is a minimum from a search about one site. It needn't be the lowest there, nor its charge the stable one. The cell has one defect for about 100 O, and a uniform background cancels any charge. Its O are matched to the perfect film's by the least movement, which also names any vacant site, and a distance from the defect is from the nearest of that site and its H. r²SCAN and LAK are meta-GGAs, and HSE06 is a screened hybrid. A quadrupole coupling, as NMR sees it, is C_Q = eQV_zz/h, where V_zz is the largest principal value in size of the electric field gradient at the nucleus, with the atoms at rest and no spin. η is that tensor's asymmetry, from 0 to 1, and near 1 the sign of C_Q means little. Q is 2.85783 for ²H, −25.58 for ¹⁷O, 772 for ¹¹⁵In, 107 for ⁷¹Ga and 122 for ⁶⁷Zn, in mb (Pyykkö, Mol. Phys. 116, 1328, 2018), the last good to 8%. The cores are frozen, so their polarisation is left out. The atoms described are any H, any hydroxyl's O, the nearest metal to any H on metal and, where electrons are trapped, the nearby metal or pair of metals whose spheres gain most s electrons in r²SCAN. Beside an H, those must also match the metals that hold the electrons in our DFT code. If that leaves no O or no metal, the most changed one is added, which is that within 4 Å whose 1s level the defect moves most, up or down. In, Ga and Zn count as bonded to O within 2.65, 2.35 and 2.5 Å, and to H within 2.45, 2.2 and 2.25, and H to O within 1.3.", "film's_making": "The film is modelled by 6 cubic, periodic and stoichiometric cells of 168 atoms, with no surface and no hydrogen of their own. A learned potential cooled each from a melt, at 10 K/ps from 1,900 to 700 K, at no pressure. 2 more of this film's cells were dropped for beginning to crystallise. r²SCAN relaxed the cells to zero pressure, though a cube keeps a shear stress of about 1 GPa, and aged them: it put a vacancy (neutral, and +2) or a proton at each O, or a hydride beside each metal atom, relaxed, undid that and relaxed again, and kept any form that was over 0.04 eV lower with no O–O or metal–metal bond. A wider search can still find lower ones. A sputtered or ALD film isn't made so, and its structure may differ.", "known_errors": "Against PySCF's r²SCAN with all electrons in 11 small molecules, the gradients at In, Ga and Zn were on average 10 to 12% too small with the usual potentials, and 2 to 4% with semicore ones, which free the next s and p shells. With either they were about 4% too small at O, and 3% too large at H. In four cells of amorphous InGaZnO₄, semicore potentials raised In's by 10%, Ga's by 9% and Zn's by 4%. No value here is corrected for that. In five defects' cells with the usual potentials, a cutoff of 600 eV or four k-points moved an element's in r²SCAN by under 1% on average. No larger cell was tried, and no second code has repeated a film.", "lab_check": "Against seven measured couplings of Zn, Ga and O in crystalline oxides and hydroxides, r²SCAN's median miss was 20%, which misses our bar of 15%, LAK's 20% and HSE06's 18%. r²SCAN's were 20 to 26% too small at three Ga, 43% at the one Zn, and up to 17% too large at three O. With semicore potentials, which we tried afterwards, its median miss was 18%. We found none at In or H, or in a film.", "series": "Quadrupole couplings: pairs of H in oxygen vacancies in amorphous In–Ga–Zn oxide (In:Ga:Zn = 5:1:3)", "cell": {"name": "cell 1, site 163", "atoms_with_no_defect": "In40 Ga8 Zn24 O96", "side_Å": 12.89, "film's_density_g/cm³": 6.31}, "charge": "0", "hydrogen_is": "two H on metals", "metals_about_the_vacant_site_in_the_perfect_film": "In2Zn", "atoms_within_4_Å_of_the_defect_or_described_below,_by_their_numbers_in_this_cell,_xyz_in_Å": "the vacant site: -0.06 0.14 0.21; H 167: 0.00 0.00 0.00; H 168: 1.28 -4.65 1.48; In 24: 0.49 -4.99 -0.12; In 20: 1.11 -1.59 -0.03; Zn 49: 2.84 -5.43 2.43; In 3: -1.21 1.02 -1.32; Zn 57: 0.77 2.00 0.97; O 162: 0.35 -3.88 3.83; O 136: -0.48 2.72 -0.34; O 101: 3.52 -5.84 0.64; O 157: 2.00 -3.49 -0.87; O 127: -1.18 1.21 2.46; Ga 45: 1.69 -2.73 3.37; O 146: 1.62 -1.08 -2.06; O 125: 1.68 6.29 3.50; O 121: 2.49 1.41 -0.04; O 73: 1.52 -1.46 1.98; O 140: 3.30 -3.65 3.27; O 84: -0.36 6.03 0.58; O 128: -2.09 -0.87 -1.86; O 124: -0.61 -2.92 -0.19; Zn 50: 3.69 -4.26 -0.37; In 18: 0.37 -0.05 3.34; O 130: 0.34 1.51 -2.81; Zn 66: -1.60 -2.46 1.38; O 152: -3.06 1.37 -0.14; O 100: 1.85 1.40 2.60; In 6: -0.06 5.32 2.58; O 79: 1.39 -6.39 -1.54; O 119: -1.20 -1.48 3.09; O 99: -3.22 -1.29 1.13; Zn 69: -2.31 3.17 0.29; Zn 61: 0.96 -0.06 -3.74; In 14: 3.53 0.41 1.64; In 19: -2.89 -0.11 2.87; In 7: 0.74 -5.37 5.28; O 156: -1.28 -5.32 -1.44; O 165: 3.81 -0.99 0.07; In 4: 3.51 0.05 -1.80", "nuclei": [{"nucleus": "²H of atom 167", "is": "an H on metal", "neighbours_(and_how_many_O_each_metal_has)": "In at 1.94 Å (4 O), In at 2.06 Å (5 O); nearest O at 2.78 and 2.83 Å", "C_Q_MHz": {"r²SCAN": 0.043, "LAK": 0.045, "HSE06": 0.045}, "η": {"r²SCAN": 0.32, "LAK": 0.32, "HSE06": 0.33}}, {"nucleus": "²H of atom 168", "is": "an H on metal", "neighbours_(and_how_many_O_each_metal_has)": "In at 1.82 Å (5 O), Zn at 1.99 Å (4 O); nearest O at 2.64 and 2.67 Å", "C_Q_MHz": {"r²SCAN": 0.052, "LAK": 0.054, "HSE06": 0.053}, "η": {"r²SCAN": 0.19, "LAK": 0.19, "HSE06": 0.2}}, {"nucleus": "¹⁷O of atom 84", "is": "the most changed O within 4 Å", "neighbours_(and_how_many_O_each_metal_has)": "Zn at 1.95 Å (4 O), In at 2.14 Å (6 O), In at 2.17 Å (5 O), In at 2.19 Å (6 O)", "from_the_defect_Å": 2.89, "in_the_perfect_film": "Zn at 1.99 Å (4 O), In at 2.09 Å (5 O), In at 2.18 Å (6 O), In at 2.27 Å (5 O)", "moved_from_there_Å": 0.32, "in_the_perfect_film_in_r²SCAN": {"C_Q_MHz": -2.34, "η": 0.7}, "C_Q_MHz": {"r²SCAN": -1.8, "LAK": -1.8, "HSE06": -1.82}, "η": {"r²SCAN": 0.68, "LAK": 0.59, "HSE06": 0.74}}, {"nucleus": "¹¹⁵In of atom 20", "is": "the nearest metal to an H on metal", "neighbours": "O at 2.06, 2.15, 2.18 and 2.26 Å; H at 1.94 Å; nearest metal Ga at 2.95 Å", "from_the_defect_Å": 1.94, "in_the_perfect_film": "O at 2.05, 2.06, 2.14, 2.28 and 2.32 Å; nearest metal Ga at 2.95 Å", "moved_from_there_Å": 0.08, "in_the_perfect_film_in_r²SCAN": {"C_Q_MHz": 310, "η": 0.3}, "C_Q_MHz": {"r²SCAN": -200, "LAK": -197, "HSE06": -211}, "η": {"r²SCAN": 0.76, "LAK": 0.77, "HSE06": 0.73}}, {"nucleus": "¹¹⁵In of atom 24", "is": "the nearest metal to an H on metal", "neighbours": "O at 2.17, 2.19, 2.23, 2.25 and 2.35 Å; H at 1.82 Å; nearest metal Zn at 3.08 Å", "from_the_defect_Å": 1.82, "in_the_perfect_film": "O at 2.09, 2.15, 2.16, 2.18 and 2.21 Å; nearest metal Zn at 3.00 Å", "moved_from_there_Å": 0.43, "in_the_perfect_film_in_r²SCAN": {"C_Q_MHz": 252, "η": 0.75}, "C_Q_MHz": {"r²SCAN": -254, "LAK": -253, "HSE06": -267}, "η": {"r²SCAN": 0.74, "LAK": 0.73, "HSE06": 0.73}}], "other_atoms_within_4_Å": {"columns": "the atom (and its neighbours), its distance from the defect in Å, C_Q in MHz in the perfect film in r²SCAN, the same here in r²SCAN, LAK and HSE06, and η here in r²SCAN", "rows": ["Zn 49 (4 O and 1 H, was 4 O) 1.99 17.3 17.3 17.4 17.5 0.71", "In 3 (5 O and 1 H, was 6 O) 2.06 114 -160 -159 -169 0.24", "Zn 57 (4 O, was 5 O) 2.18 17.6 -24.9 -25.3 -25.7 0.50", "O 162 (In2Ga) 2.64 4.49 5.32 5.00 5.53 0.48", "O 136 (In2Zn2) 2.67 -4.07 3.24 3.09 3.36 0.63", "O 101 (GaZn2) 2.67 4.48 5.18 4.83 5.35 0.55", "O 157 (In2GaZn) 2.71 1.35 -1.86 -1.78 -1.87 0.92", "O 127 (In2Ga) 2.73 4.04 3.73 3.59 3.84 0.53", "Ga 45 (4 O) 2.73 17.0 14.9 15.0 15.6 0.47", "O 146 (In2GaZn) 2.83 2.77 2.77 2.60 2.90 0.39", "O 125 (In3Zn) 2.84 -2.67 -2.22 -2.08 -2.33 0.41", "O 121 (In2GaZn) 2.86 -1.11 -1.34 -1.31 -1.39 0.24", "O 73 (In2Ga) 2.87 3.67 3.98 3.77 4.16 0.94", "O 140 (InGaZn2, was GaZn2) 2.88 4.14 -2.50 -2.35 2.65 1.00", "O 128 (In4) 2.94 2.63 -2.46 -2.34 -2.52 0.76", "O 124 (In3Zn) 2.98 1.99 2.11 1.99 2.14 0.93", "Zn 50 (3 O) 3.06 54.2 57.2 58.3 57.5 0.22", "In 18 (6 O) 3.17 132 78 77 80 0.72", "O 130 (In3Zn) 3.21 2.97 3.24 3.07 3.35 0.76", "Zn 66 (4 O) 3.24 -16.4 -19.8 -20.0 -20.9 0.51", "O 152 (In2Zn2) 3.26 5.40 5.26 4.93 5.49 0.13", "O 100 (In2Zn2) 3.31 2.45 2.21 2.07 2.34 0.96", "In 6 (6 O) 3.40 -149 -142 -141 -152 0.97", "O 79 (In4) 3.49 2.64 -2.54 -2.35 -2.72 0.58", "O 119 (In3Zn) 3.50 -0.90 -0.96 -0.84 -1.05 0.22", "O 99 (In3Zn) 3.58 -1.33 -1.25 -1.11 -1.40 0.32", "Zn 69 (4 O) 3.78 -14.2 14.4 14.6 14.7 0.93", "Zn 61 (4 O) 3.87 -28.4 -30.2 -30.6 -31.6 0.53", "In 14 (5 O) 3.87 180 180 178 188 0.31", "In 19 (6 O) 3.89 189 161 160 169 0.54", "In 7 (6 O) 3.91 -189 -226 -225 -240 0.68", "O 156 (In3Zn) 3.93 3.24 1.32 1.33 1.28 0.76", "O 165 (In3) 3.94 2.27 2.35 2.10 2.53 0.06", "In 4 (6 O) 3.95 -149 149 147 157 0.66"]}, "run_times": ["r²SCAN ground state, with core levels and field gradients, in VASP, 2 runs (168 to 169 atoms): 441 to 720 s each on 16 vCPUs (Intel Xeon).", "LAK ground state, with core levels and field gradients, in VASP (169 atoms): 867 s on 16 vCPUs (AMD EPYC).", "HSE06 ground state, with core levels and field gradients, in VASP (169 atoms): 2,698 s on 16 vCPUs (Intel Xeon)."]}